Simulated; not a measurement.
{"formula": "Ba2Pd4InAs3", "space_group": "P-4m2", "property": "relaxed structure and formation energy", "method": {"name": "r²SCAN", "program": "dft", "known_error": "On compounds other than oxides and halides in our tests, it missed measured formation enthalpies by 0.06 eV per atom and volumes by 1.6% on average. Its competing phases and elements may have used any of our builds. Put on one zero, their energies agreed within 0.13 meV per atom in nine of ten, but about one magnetic run in fifty ended in another state."}, "notes": ["A learned potential took the relaxation's first steps, and DFT finished it. No distortion of lower symmetry was looked for, except any that an order of spins or orbitals brings, so the crystal may be unstable against one.", "The hull is built from a list of measured and predicted phases of these elements, in the same method. Most of those were relaxed by a learned potential and then loosely by DFT, which in a few left the potential's cell as it was.", "In our tests the cohesive energies of 22 transition metals missed by 0.4 eV per atom on average, and a compound carries its elements' errors in proportion.", "The states at the Fermi level are averaged over about 0.1 eV.", "A label such as Pd1 counts that element's sites, in the structure's order.", "Our list of phases has no other structure of this formula, so none was compared."], "values": {"formation_energy_eV_per_atom": -0.795, "energy_above_hull_meV_per_atom": 74, "cohesive_energy_eV_per_atom": 3.94, "band_gap_eV": 0.0, "states_at_fermi_level_per_eV_per_atom": 0.6, "unenhanced_sommerfeld_coefficient_mJ_per_K2_per_mol_of_atoms": 1.42, "density_g_per_cm3": 7.92, "volume_Å3_per_atom": 21.81, "magnetic_order": "none", "dimensions_of_bonding": 3, "is_polar": false, "nearest_neighbours_Å": {"Pd–As": 2.58, "Pd–In": 2.69, "Ba–Pd": 3.41}, "neighbours": {"Ba": "8 Pd (4 at 3.41 and 4 at 3.46 Å), 6 As (4 at 3.46 and 2 at 3.56 Å) and 2 In at 3.56 Å [1 more As at 3.81 Å]", "Pd1 and Pd2": "4 As at 2.60 Å, 4 Pd at 3.21 Å and 4 Ba at 3.41 Å [PdAs₄ tetrahedron, angles 104 to 122°]", "Pd3": "3 As (1 at 2.58 and 2 at 2.69 Å), 2 In at 2.69 Å and 4 Ba at 3.46 Å", "In": "4 Pd at 2.69 Å, 4 As at 3.21 Å and 4 Ba at 3.56 Å", "As1": "4 Pd at 2.69 Å, 4 In at 3.21 Å and 4 Ba at 3.56 Å", "As2": "5 Pd (1 at 2.58 and 4 at 2.60 Å) and 4 Ba at 3.46 Å"}, "lowest_mixture_of_other_formulas": [{"formula": "Ba3Pd4As4", "space_group": "Pmmm", "share_of_atoms": 0.306, "formation_energy_eV_per_atom": -0.976, "structure_is_by_analogy": true}, {"formula": "BaPd2As2", "space_group": "I4/mmm", "share_of_atoms": 0.25, "formation_energy_eV_per_atom": -0.852, "structure_is_from": "the Materials Project"}, {"formula": "Pd13In9", "space_group": "P-3m1", "share_of_atoms": 0.244, "formation_energy_eV_per_atom": -0.588, "structure_is_by_analogy": true}, {"formula": "Ba3Pd2As4", "space_group": "C2/m", "share_of_atoms": 0.2, "formation_energy_eV_per_atom": -1.069, "structure_is_from": "Alexandria"}], "energy_above_that_mixture_meV_per_atom": 74}, "structure": {"cell": {"a": 4.543, "c": 10.568}, "sites": [["Ba", "2g", 0, 0.5, 0.2411], ["Pd", "1a", 0, 0, 0], ["Pd", "1b", 0.5, 0.5, 0], ["Pd", "2g", 0, 0.5, 0.6368], ["In", "1c", 0.5, 0.5, 0.5], ["As", "1d", 0, 0, 0.5], ["As", "2g", 0, 0.5, 0.8805]], "relaxed_in": "r²SCAN", "before_relaxation": {"source": "a calculated one from the Alexandria database", "space_group": "P-4m2", "cell": {"a": 4.576, "c": 10.669}, "sites": [["Ba", "2g", 0, 0.5, 0.2405], ["Pd", "1a", 0, 0, 0], ["Pd", "1b", 0.5, 0.5, 0], ["Pd", "2g", 0, 0.5, 0.6376], ["In", "1c", 0.5, 0.5, 0.5], ["As", "1d", 0, 0, 0.5], ["As", "2g", 0, 0.5, 0.8799]]}}, "notes_on_the_results": {"notes": ["Through its 6 As, Ba shares faces with 2 Ba, edges with 2 Ba, 9 Pd and 2 In, and corners with 8 Ba (Ba–As–Ba 126 to 136°), 10 Pd and 4 In. Through their 4 As, Pd1 and Pd2 each share edges with 4 Ba and 4 Pd, and corners with 8 Ba and 8 Pd (Pd–As–Pd 119 to 122°). Through its 3 As, Pd3 shares edges with 5 Ba and 2 In, and corners with 2 Ba, 10 Pd (Pd–As–Pd 107 to 119°) and 4 In. Through its 4 As, In shares edges with 4 Ba, 4 Pd and 4 In, and corners with 8 Ba, 8 Pd and 4 In (In–As–In 180°).", "The formation energy is relative to bcc Ba, fcc Pd (ferromagnetic in r²SCAN, unlike the real metal; the moments lower that metal by about 10 meV per Pd atom), tetragonal In and black As (not its usual form).", "No lower state came from starting with parallel or opposed spins."]}, "run_times": {"relaxation_and_ground_state": ["The learned potential PET-MAD, first guess at the structure, which DFT may not use (10 atoms): 15 s on 4 vCPUs (Intel Xeon).", "r²SCAN single point, 8 runs: from 12 s (10 atoms, 144 k-points, light settings) to 1.8 min (20 atoms, 72 k-points, spin-polarised, light settings) on 4 vCPUs (Intel Xeon), summing to 5.2 min.", "r²SCAN single point, 2 runs (20 atoms, 72 k-points, spin-polarised, light settings): 28 to 36 s each on 16 vCPUs (AMD EPYC).", "r²SCAN relaxation (10 atoms, 192 k-points, 4 steps): 15 s on 16 vCPUs (AMD EPYC).", "r²SCAN single point with band energies (10 atoms, 196 k-points, bands at 121 k-points): 17 s on 16 vCPUs (AMD EPYC).", "Together these used 48 vCPU-minutes."]}}